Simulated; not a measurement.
{"conductor": "TiSi2 (C54)", "space_group": "Fddd (70)", "shape": "a free-standing (001) film", "atoms_in_the_bare_cut's_repeat": "Ti3Si6", "cover_on_the_upper_face": "O", "nominal_thickness_nm_at_r²SCAN's_lattice": 0.64, "series": ["The (001) films of TiSi2 (C54), with O on the upper face", "Covers on the 0.64 nm (001) film of TiSi2 (C54)"], "about": "The ballistic conductance counts the channels that are open along the current, with the atoms at rest. It's the most that this perfect periodic structure could pass, with ideal contacts, and isn't a resistivity: a real line conducts far less once it's longer than a mean free path, and roughness can scatter its surface's states most.", "method": "Plane-wave PAW DFT in VASP, in r²SCAN, PBEsol and RPBE, at 450 eV, with the datasets O, Si and Ti_pv, about 13 Å of vacuum and no dipole correction. The structure is r²SCAN's, and in PBEsol and RPBE it's scaled evenly to that method's own bulk volume, without being relaxed again. The self-consistent run, which gives the work function, has a Gaussian smearing of 0.06 eV, and k-points that span 60 Å or more. In its fixed potential we took the bands and their slopes at 1712 k-points in r²SCAN, on a mesh that is 3 times as fine near the Fermi level. Our own script then continued each level linearly across its cell of that mesh, found the chemical potential at 300 K, and averaged the number of open channels over the electrons' energies. The bulk's values are calculated likewise, along the same direction. The nominal thickness is that of a layer that holds the conductor's atoms at the bulk's mean volume for an atom. The adsorption energy is over the bare film and half of a molecule of O2, at 0 K and with no zero-point energy, so a negative one binds. 1 fΩ m² is 10⁻¹⁵ Ω m², and one quantum is 77.5 µS.", "structure_found_by": "It's a flat cut through the crystal. It keeps r²SCAN's bulk lattice along its plane, in the shortest repeat. PBEsol relaxed all its atoms, both as cut and from a shaken start with no symmetry. The shaken one ended 0.009 eV lower, and r²SCAN then relaxed that. Longer repeats and other packings weren't searched, so it needn't be the lowest form, and a real film might reconstruct or break up. One O atom in each repeat was then set on the upper face at 6 places in turn, and the whole film was shaken and relaxed in PBEsol. Those ended up to 0.92 eV apart, and r²SCAN relaxed the lowest, in any symmetry that it nearly had and that cost it no energy. It did the same for the next that was over 0.02 eV higher, and this is the lower of the two. Other coverages, other orders and starts beneath the face weren't tried. The cover has one atom in each repeat of the bare film, or 5.1 per nm². It's perfectly ordered, so it changes the bands but scatters nothing. Its atoms lie 4.8 Å apart, in rows that are 4.1 Å apart and run at 0° to [1-10] and 60° to [100]. r²SCAN's relaxation has 0.1 eV of smearing, and k-points that span 40 Å or more. With those it also tried a start with parallel moments and one with mixed signs. No moment of 0.1 μB stayed that lowers the cell by 3 meV, so the final runs start with no spin.", "tests": "Our sums gave free electrons' exact conductance within 1% in one, two and three dimensions, but they can miscount at a node or a small gap, usually upwards, unless the mesh there is very fine. Several metals' bulk conductances are within about 1% of those that a second code, our DFT code, gave by another method, and CoSi's and CuAl2's within 3%. A finer mesh moved most tested bulks' by at most about 1%. In seven films, of Cu, Ru, Mo, NiAl, MoP, CoSi and NbAs, a cutoff of 600 eV, 5 Å more vacuum, denser k-points or a finer mesh for the bands moved r²SCAN's conductance by at most 1.1%, its excess energy by 0.4% and its work function by 0.03 eV (0.7%). ", "lab_check": "The conductance hasn't been checked against measurements. The work functions missed our check, on 24 clean faces of ten elements, in films of 1.5 nm or more, against Derry, Kern and Worth's recommended values (as arXiv:1902.07811 quotes them). On average r²SCAN's were 0.28 eV (5.9%) off, PBEsol's 0.20 eV (4.2%) and RPBE's 0.41 eV (8.7%), mostly too low, where our mark was 5%. Their changes between faces were 38 to 43% off, against a mark of 35%, though about 89% had the right sign.", "results": {"r²SCAN": {"ballistic_conductance_along": {"[1-10]": {"in_quanta_of_2e2_over_h_per_nm_of_width": 2.57, "per_area_of_the_cross_section_per_fOhm_m2": 0.312, "the_bulk's_per_fOhm_m2": 0.622, "over_the_bulk's": 0.501, "over_the_bare_film's": 0.624, "quanta_with_the_chemical_potential_shifted_by_eV": {"-0.2": 1.91, "-0.1": 1.94, "+0.1": 3.01, "+0.2": 3.56}, "conductivity_over_the_bulk's_if_all_states_had_one_lifetime": 0.201}, "[100]": {"in_quanta_of_2e2_over_h_per_nm_of_width": 2.59, "per_area_of_the_cross_section_per_fOhm_m2": 0.314, "the_bulk's_per_fOhm_m2": 0.669, "over_the_bulk's": 0.47, "over_the_bare_film's": 0.506, "quanta_with_the_chemical_potential_shifted_by_eV": {"-0.2": 2.79, "-0.1": 2.59, "+0.1": 2.89, "+0.2": 3.61}, "conductivity_over_the_bulk's_if_all_states_had_one_lifetime": 0.217}}, "density_of_states_at_the_chemical_potential_per_eV_and_atom_of_the_conductor": 0.425, "the_bulk's_density_of_states": 0.356, "mean_of_the_two_faces'_work_functions_eV": 4.34, "adsorption_energy_eV_per_atom": -3.72}, "PBEsol": {"lengths_scaled_by": 0.9958, "ballistic_conductance_along": {"[1-10]": {"in_quanta_of_2e2_over_h_per_nm_of_width": 2.56, "per_area_of_the_cross_section_per_fOhm_m2": 0.311, "the_bulk's_per_fOhm_m2": 0.624, "over_the_bulk's": 0.498, "over_the_bare_film's": 0.607, "quanta_with_the_chemical_potential_shifted_by_eV": {"-0.2": 2.0, "-0.1": 1.87, "+0.1": 3.0, "+0.2": 3.5}, "conductivity_over_the_bulk's_if_all_states_had_one_lifetime": 0.189}, "[100]": {"in_quanta_of_2e2_over_h_per_nm_of_width": 2.75, "per_area_of_the_cross_section_per_fOhm_m2": 0.334, "the_bulk's_per_fOhm_m2": 0.672, "over_the_bulk's": 0.497, "over_the_bare_film's": 0.524, "quanta_with_the_chemical_potential_shifted_by_eV": {"-0.2": 2.88, "-0.1": 2.66, "+0.1": 2.95, "+0.2": 3.79}, "conductivity_over_the_bulk's_if_all_states_had_one_lifetime": 0.222}}, "density_of_states_at_the_chemical_potential_per_eV_and_atom_of_the_conductor": 0.48, "the_bulk's_density_of_states": 0.38, "mean_of_the_two_faces'_work_functions_eV": 4.37, "adsorption_energy_eV_per_atom": -3.72}, "RPBE": {"lengths_scaled_by": 1.0101, "ballistic_conductance_along": {"[1-10]": {"in_quanta_of_2e2_over_h_per_nm_of_width": 2.7, "per_area_of_the_cross_section_per_fOhm_m2": 0.324, "the_bulk's_per_fOhm_m2": 0.613, "over_the_bulk's": 0.529, "over_the_bare_film's": 0.609, "quanta_with_the_chemical_potential_shifted_by_eV": {"-0.2": 2.06, "-0.1": 1.81, "+0.1": 3.33, "+0.2": 3.95}, "conductivity_over_the_bulk's_if_all_states_had_one_lifetime": 0.202}, "[100]": {"in_quanta_of_2e2_over_h_per_nm_of_width": 2.84, "per_area_of_the_cross_section_per_fOhm_m2": 0.341, "the_bulk's_per_fOhm_m2": 0.661, "over_the_bulk's": 0.515, "over_the_bare_film's": 0.536, "quanta_with_the_chemical_potential_shifted_by_eV": {"-0.2": 2.87, "-0.1": 2.64, "+0.1": 3.17, "+0.2": 4.1}, "conductivity_over_the_bulk's_if_all_states_had_one_lifetime": 0.229}}, "density_of_states_at_the_chemical_potential_per_eV_and_atom_of_the_conductor": 0.523, "the_bulk's_density_of_states": 0.397, "mean_of_the_two_faces'_work_functions_eV": 4.21, "adsorption_energy_eV_per_atom": -3.3}}, "agreement_on_the_conductance_per_area": {"[1-10]": {"range_across_methods_as_percent_of_their_mean": 4, "it_is": "below the bulk's in every method"}, "[100]": {"range_across_methods_as_percent_of_their_mean": 8, "it_is": "below the bulk's in every method"}}, "inside_the_film": {"about": "In r²SCAN. The shares of the conductance along [1-10] weigh each state by its projections on the atoms' spheres, which favour d orbitals.", "layers": 3, "spacings_of_the_top_layers_in_the_bulk_and_here_A": [[2.131, 2.192], [2.131, 2.141]], "the_cover": {"atoms_per_nm2": 5.1, "height_over_the_conductor's_highest_atom_A": 1.08, "bonds_within_1.25_times_its_shortest_A": {"Si": [1.7], "Ti": [1.9]}, "percent_of_the_conductance": 2.7}, "percent_of_the_conductance_by_layer_from_the_top": [["TiSi2", 27.1], ["TiSi2", 25.8], ["TiSi2", 44.4]]}, "structure_in_r²SCAN": {"repeat_A": [[4.7607, 0.0, 0.0], [-2.3597, 4.1347, 0.0]], "currents'_directions": {"[1-10]": [1.0, 0.0, 0.0], "[100]": [0.502, 0.865, 0.0]}, "atoms_A": [["Si", 2.484, -2.612, 7.499], ["Si", 7.281, -5.577, 7.513], ["Ti", 4.904, -4.095, 7.475], ["Si", 4.909, -5.517, 9.66], ["Si", 4.833, -2.72, 9.665], ["Ti", 2.496, -4.097, 9.585], ["Si", 6.103, -4.889, 11.7], ["Si", 3.766, -3.535, 11.934], ["Ti", 3.708, -6.248, 11.854], ["O", 0.213, 1.151, 13.018]]}, "run_times": ["r²SCAN relaxation of a bulk crystal, in VASP, 2 runs (6 atoms): 101 to 345 s each on 16 vCPUs (AMD EPYC).", "r²SCAN bands of a bulk crystal, in VASP (6 atoms): 865 s on 32 vCPUs (AMD EPYC).", "PBEsol relaxation of a bulk crystal, in VASP, 2 runs (6 atoms): 52 to 232 s each on 16 vCPUs (AMD EPYC).", "PBEsol bands of a bulk crystal, in VASP (6 atoms): 338 s on 32 vCPUs (Intel Xeon).", "RPBE relaxation of a bulk crystal, in VASP, 2 runs (6 atoms): 48 to 154 s each on 16 vCPUs (AMD EPYC).", "RPBE bands of a bulk crystal, in VASP (6 atoms): 447 s on 32 vCPUs (AMD EPYC).", "PBEsol relaxation of a film, in VASP, 10 runs (9 to 10 atoms): 105 to 1,516 s each on 16 vCPUs (AMD EPYC, Intel Xeon).", "r²SCAN relaxation of a film, in VASP, 3 runs (9 to 10 atoms): 1,141 to 1,779 s each on 16 vCPUs (AMD EPYC, Intel Xeon).", "r²SCAN single point of a film, in VASP, 7 runs (9 to 10 atoms): 561 to 1,445 s each on 16 vCPUs (AMD EPYC, Intel Xeon).", "r²SCAN bands of a film, in VASP, 2 runs (9 to 10 atoms): 10,693 to 16,051 s each on 16 vCPUs (Intel Xeon).", "r²SCAN single point of a bulk crystal, in VASP (6 atoms): 268 s on 16 vCPUs (Intel Xeon).", "PBEsol bands of a film, in VASP, 2 runs (9 to 10 atoms): 2,803 to 3,742 s each on 16 vCPUs (AMD EPYC, Intel Xeon).", "PBEsol single point of a bulk crystal, in VASP (6 atoms): 182 s on 16 vCPUs (AMD EPYC).", "RPBE bands of a film, in VASP, 2 runs (9 to 10 atoms): 3,942 to 4,601 s each on 16 vCPUs (AMD EPYC).", "RPBE single point of a bulk crystal, in VASP (6 atoms): 209 s on 16 vCPUs (AMD EPYC).", "r²SCAN relaxation of a molecule, in VASP, 2 runs (2 atoms): 24 to 63 s each on 16 vCPUs (AMD EPYC).", "r²SCAN single point of a molecule, in VASP (2 atoms): 34 s on 16 vCPUs (AMD EPYC).", "PBEsol single point of a film, in VASP (9 atoms): 601 s on 16 vCPUs (Intel Xeon).", "PBEsol relaxation of a molecule, in VASP, 2 runs (2 atoms): 14 to 30 s each on 16 vCPUs (AMD EPYC).", "PBEsol single point of a molecule, in VASP (2 atoms): 14 s on 16 vCPUs (AMD EPYC).", "RPBE single point of a film, in VASP (9 atoms): 332 s on 16 vCPUs (AMD EPYC).", "RPBE relaxation of a molecule, in VASP, 2 runs (2 atoms): 17 to 28 s each on 16 vCPUs (AMD EPYC).", "RPBE single point of a molecule, in VASP (2 atoms): 13 s on 16 vCPUs (AMD EPYC)."]}